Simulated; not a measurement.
{"formula": "Ba3Al3P5", "space_group": "R-3c", "property": "orbital make-up of the electronic states", "method": {"name": "r²SCAN+rVV10, with Löwdin's projections of the states", "program": "our DFT code", "known_error": "In our tests on 61 crystals, our DFT code and VASP agreed within 0.05 eV on a centre and 1 point on a share nine times in ten, but another choice of orbitals often changes a share by 10 to 60% of itself, and typically moves a centre by 0.1 eV, or by 0.3 for an early metal's d and 0.7 for a metal's p."}, "notes": ["Our DFT code projects the states on free atoms' orbitals, made orthogonal by Löwdin's method, and our own script averages over energy, so counts and shares are approximate.", "A shell's centre is the mean energy of the middle 80% of its filled states, over all its element's atoms, and its marks are the means around their 10% and 90% points. Its count includes its share of the bonds, so a formally empty shell has one too.", "Energies are from the valence-band top, and states are counted down to −17 eV. A shell may have gaps between its marks, so its centre is a mean and needn't be a level. Weight in a distant band can pull a mark far out, and the centre too.", "The shares of the highest filled and the lowest empty state are means over any states that are degenerate with them. Those within 0.3 eV can differ, since a flatter band nearby can outweigh that state.", "The rest of the states lies in shells that aren't named, such as most elements' outer s, or in no orbital, as between the atoms. Most metals' empty p shells aren't projected on, so their neighbours' counts and shares take in part of that weight.", "The empty d shell of Ba is projected on for the shares, and not for the counts.", "The d shell of Ba is wide enough to take in part of the neighbours' states, so its weight in the filled states can be too high.", "These states are calculated without spin–orbit coupling, which would split Ba 5p.", "The remaining notes are on the crystal's structure and ground state.", "The gap in r²SCAN+rVV10 is typically 20 to 30% too narrow, by our tests."], "values": {"filled_shells": {"Ba 5p": {"electrons_per_atom": 6.0, "centre_eV": -13.13, "lower_mark_eV": -13.7, "upper_mark_eV": -12.1}, "Al 3p": {"electrons_per_atom": 1.9, "centre_eV": null, "lower_mark_eV": null, "upper_mark_eV": -1.7}, "P 3p": {"electrons_per_atom": 4.4, "centre_eV": -2.03, "lower_mark_eV": -4.7, "upper_mark_eV": -0.6}}, "shares_within_0.3_eV_of_the_valence_band_top_percent": {"P 3p": 83, "Ba 5d": 11, "Al 3p": 2, "the rest": 4}, "shares_within_0.3_eV_of_the_conduction_band_bottom_percent": {"Ba 5d": 60, "Al 3p": 14, "P 3p": 8, "the rest": 18}, "shares_of_the_highest_filled_state_percent": {"P 3p": 86, "Ba 5d": 9, "Al 3p": 1, "the rest": 4}, "shares_of_the_lowest_empty_state_percent": {"Ba 5d": 57, "Al 3p": 20, "P 3p": 8, "the rest": 15}}, "structure": {"cell": {"a": 14.593, "c": 29.032}, "sites": [["Ba", "6a", 0, 0, 0.25], ["Ba", "12c", 0, 0, 0.1006], ["Ba", "36f", 0.0231, 0.473, 0.3262], ["Al", "18e", 0.2704, 0, 0.25], ["Al", "36f", 0.0311, 0.4763, 0.0485], ["P", "18e", 0.6347, 0, 0.25], ["P", "36f", 0.0416, 0.2269, 0.9303], ["P", "36f", 0.0634, 0.2018, 0.3116]], "relaxed_in": "r²SCAN+rVV10", "starting_structure": "a measured one from the Crystallography Open Database"}, "ground_state": {"method": "r²SCAN+rVV10", "program": "our DFT code", "energy_above_hull_meV_per_atom": 0, "magnetic_order": "none"}, "notes_on_the_results": {"notes": ["Part of Al 3p lies far down, among the s bands, which pull its lower mark down to −11.0 eV, and can pull its centre too, which comes out at −5.23 eV, so neither is given as a value.", "The highest energy at which Ba 5p holds most of the states is −12.77 eV, and the next band begins 1.15 eV above that."]}, "run_times": {"this_property": ["Our DFT code, r²SCAN+rVV10 single point with density of states, 2 runs (66 atoms, 3×3×3 k-mesh, 5×5×5 k-mesh for the density of states): 3.7 to 3.8 min each on 16 vCPUs (AMD EPYC).", "Of these, the runs added for the analysis of the shells (methods run: r²SCAN+rVV10) used 61 vCPU-minutes.", "Of these, the runs added for the analysis of the band edges (methods run: r²SCAN+rVV10) used 59 vCPU-minutes.", "A calculation may also rest on runs that weren't added for it."]}}